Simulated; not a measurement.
{"formula": "Mg3Nb6O11", "space_group": "P-3m1", "property": "band gap under pressure", "method": {"name": "r²SCAN, from cells of slightly less and more volume with the shape and atoms relaxed, at 0 K", "program": "dft", "known_error": "In our tests of r²SCAN on nine mostly stiff crystals without moments, the gap's dE/d ln V was on average 1.0 eV from the measured one and its dE/dP 7 meV per GPa, though a soft crystal's error per GPa can be many times that."}, "caution": "Some of these results are doubtful; see the notes after them.", "structure": {"cell": {"a": 6.049, "c": 7.467}, "sites": [["Mg", "1a", 0, 0, 0], ["Mg", "2d", "1/3", "2/3", 0.0764], ["Nb", "6i", 0.1544, 0.8456, 0.653], ["O", "2d", "1/3", "2/3", 0.8124], ["O", "3f", 0.5, 0, 0.5], ["O", "6i", 0.1559, 0.8441, 0.1733]], "relaxed_in": "r²SCAN", "starting_structure": "a measured one from the Crystallography Open Database"}, "values": {"gap_slope_with_pressure_meV_per_GPa": -8.1, "gap_slope_with_log_volume_eV": 1.6, "least_direct_gap_slope_with_log_volume_eV": 0.54, "hydrostatic_bulk_modulus_GPa": 197}, "ground_state": {"method": "r²SCAN", "program": "dft", "energy_above_hull_meV_per_atom": 0, "band_gap_eV": 0.5, "magnetic_order": "none"}, "notes_on_the_results": {"notes": ["With 2% less and more volume (steps of 0.02 in ln V), and the shape and atoms relaxed, the pressure changes by +4.13 and −3.77 GPa, which is a bulk modulus of 197 GPa. Each 1% of volume changes a by 0.33% and c by 0.35%.", "The r²SCAN gap changes by −33 meV when squeezed and by +31 meV when stretched, so dE/d ln V is 1.60 eV and dE/dP is −8.1 meV per GPa.", "The least direct gap changes by −11 meV when squeezed and by +10 meV when stretched, so its dE/d ln V is 0.54 eV and its dE/dP is −2.7 meV per GPa.", "A slope of under 1 eV in the volume is within the method's error, so even its sign is unsure.", "The remaining notes are on the crystal's structure and ground state.", "At its size, the gap in r²SCAN is typically 20 to 40% too narrow, by our tests, and can be under half the real one."]}, "run_times": {"this_property": ["r²SCAN relaxation in a fixed cell, 5 runs (20 atoms, 144 k-points): from 18 s (6 steps) to 40 s (5 steps) on 16 vCPUs, summing to 2.0 min.", "r²SCAN single point with band energies, 3 runs (20 atoms, bands at 36 k-points): from 4 s (5×5×5 k-mesh) to 10 s (100 k-points) on 16 vCPUs, summing to 22 s.", "Together these used 39 vCPU-minutes."]}}